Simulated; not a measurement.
{"formula": "Ag2CdGeTe2Se2", "space_group": "C2", "property": "point defect", "of": {"defect": "N on Se's site"}, "method": {"name": "HSE06 supercell at one k-point, with the atoms held where r²SCAN+rVV10 left them after a search in PBEsol, and corrected for its size", "program": "VASP 6.6.1, with our DFT code for the band gap and the permittivities, and pydefect 0.10.1 for the correction"}, "notes": ["Charges from +1 to −1 were calculated, in a supercell of 48 atoms whose images lie 11.5 Å apart. There, at one mean-value k-point, away from Γ, VASP relaxed nine defect structures with PBEsol, and then, with r²SCAN+rVV10, the best at each charge that the defect held. A relaxation stops, often at its first step in the second functional, once it is predicted to gain under 4 meV more in the first or 8 meV in the second, and that gain is counted. One that runs out of steps may have up to 50 meV left. The size correction (after Kumagai and Oba) uses a static permittivity of 11.1 to 12.1 by axis, from our DFT code's perturbation theory with r²SCAN. That functional gives this crystal a direct gap of only 0.35 eV, so the permittivity is a rough one, from a coarse k-mesh that avoids the points of high symmetry.", "Only the nearest neighbours are listed, so longer bonds may be left out.", "The remaining notes are on the crystal's structure and ground state.", "The ground state's two gaps alone don't show whether spin–orbit coupling has inverted the bands.", "r²SCAN+rVV10 puts Cu's and Ag's filled d levels too high, so such a compound's gap is typically 0.6 to 1.1 eV too narrow, and can close.", "With spin–orbit coupling a gap in r²SCAN+rVV10 is usually too narrow, unless the bands are inverted, so it needn't be nearer the real one than the gap without."], "caution": "Some of these results are doubtful; see the notes after them.", "structure": {"cell": {"a": 13.625, "b": 6.096, "c": 6.067, "beta": 115.02}, "sites": [["Ag", "4c", 0.2481, 0, 0.2837], ["Cd", "2a", 0, 0.5347, 0], ["Ge", "2b", 0, 0.0522, 0.5], ["Te", "4c", 0.1307, 0.7986, 0.8459], ["Se", "4c", 0.114, 0.2608, 0.3693]], "relaxed_in": "r²SCAN+rVV10", "starting_structure": "a calculated one from the Open Quantum Materials Database"}, "values": {"host_band_gap_eV": 0.8, "stable_charges": [0, -1], "transition_levels": [{"charges": "0/-1", "above_valence_band_eV": null, "below_conduction_band_eV": null}]}, "ground_state": {"method": "r²SCAN+rVV10", "program": "our DFT code", "energy_above_hull_meV_per_atom": 34, "magnetic_order": "none"}, "notes_on_the_results": {"notes": ["VASP then ran HSE06 on three of the defect's structures and on the perfect cell, with the atoms held. Those are the states that were stable in r²SCAN or might become so, and the hybrid hasn't tested any other charge. The valence-band top is the perfect cell's highest level, moved by r²SCAN's step from its k-point to the true top, and the gap of 0.8 eV is HSE06's by our DFT code. These values leave out spin–orbit coupling, which narrows the ground state's gap by 0.11 eV.", "A carrier that is widely spread in r²SCAN isn't shown to be localised in the hybrid. In so small a cell its exchange with itself and the size correction then make its level too deep, so that isn't settled. In our tests such acceptors came out 0.15 to 0.35 eV deeper than measured.", "As the Fermi level rises through the gap, the defect's charge goes from 0 to −1. (0/−1) isn't settled, and came out 0.24 eV above the valence-band top and 0.56 eV below the conduction-band bottom. No positive state was found to be stable in the gap (though the crossing (+1/0) lies only 0.18 eV inside the valence band).", "Counting from the valence-band top, the study from r²SCAN+rVV10's energies, in the same gap, has (0/−1) at 0.10 eV.", "At a charge of −1, it has 1 Ge at 1.80 Å, 1 Cd at 2.20 Å and 2 Ag at 2.21 to 2.24 Å, where Se had 1 Ge at 2.39 Å, 2 Ag at 2.60 to 2.63 Å and 1 Cd at 2.70 Å, and lies 0.3 Å off the site. At a charge of 0, with one unpaired electron, it has 1 Ge at 1.82 Å, 2 Ag at 2.18 Å and 1 Cd at 2.25 Å, where Se had 1 Ge at 2.39 Å, 2 Ag at 2.60 to 2.63 Å and 1 Cd at 2.70 Å, and lies 0.4 Å off the site, and one Ag atom has moved 1.0 Å towards the defect's site."], "on_the_method": {"known_error": "Only two deep acceptors' levels were checked, which were 0.06 and 0.13 eV deeper than measured."}}, "run_times": {"this_property": ["Our DFT code, r²SCAN single point, 2 runs (8 atoms): 8 s (48 k-points) and 28 s (180 k-points) on 4 vCPUs (Intel Xeon 6975P-C).", "Our DFT code, r²SCAN single point with band energies, 2 runs (8 atoms, 96 k-points): 15 s (bands at 5 k-points) and 68 s (bands at 185 k-points) on 4 vCPUs (Intel Xeon 6975P-C).", "Our DFT code, HSE06 single point with band energies (8 atoms, 75 k-points, bands at 2 k-points): 2.5 min on 16 vCPUs (AMD EPYC).", "Our DFT code, HSE06 single point (8 atoms, 75 k-points): 2.0 min on 16 vCPUs (AMD EPYC).", "Our DFT code, r²SCAN single point with band energies (8 atoms, 75 k-points, bands at 4 k-points): 16 s on 4 vCPUs (AMD EPYC).", "Our DFT code, r²SCAN DFPT permittivity and Born charges with their ground state (8 atoms, 32 k-points): 2.2 min on 16 vCPUs (AMD EPYC).", "Our DFT code, r²SCAN DFPT Γ-point phonons with their ground state (8 atoms, 32 k-points): 26 s on 16 vCPUs (AMD EPYC).", "pydefect, finite-size charge corrections, 10 runs: 2 to 3 s each on 4 vCPUs, summing to 27 s.", "Its runs, timed or not, include those on the perfect crystal, and the semilocal search for the defect's structures."]}}